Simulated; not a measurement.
{"formula": "Eu2O3", "space_group": "C2/m", "property": "orbital make-up of the electronic states", "method": {"name": "r²SCAN, with Löwdin's projections of the states", "program": "our DFT code", "known_error": "In our tests on 61 crystals, our DFT code and VASP agreed within 0.05 eV on a centre and 1 point on a share nine times in ten, but another choice of orbitals often changes a share by 10 to 60% of itself, and typically moves a centre by 0.1 eV, or by 0.3 for an early metal's d and 0.7 for a metal's p."}, "notes": ["Our DFT code projects the states on free atoms' orbitals, made orthogonal by Löwdin's method, and our own script averages over energy, so counts and shares are approximate.", "A shell's centre is the mean energy of the middle 80% of its filled states, over all its element's atoms, and its marks are the means around their 10% and 90% points. Its count includes its share of the bonds, so a formally empty shell has one too.", "What a shell has below the lowest energy that is counted, as in the 2s bands of N, O and F, is left out, so its count can be short.", "Energies are from the valence-band top, and states are counted down to −12 eV. A shell may have gaps between its marks, so its centre is a mean and needn't be a level. Weight in a distant band can pull a mark far out, and the centre too.", "The shares of the highest filled and the lowest empty state are means over any states that are degenerate with them. Those within 0.3 eV can differ, since a flatter band nearby can outweigh that state.", "The rest of the states lies in shells that aren't named, such as most elements' outer s, or in no orbital, as between the atoms. Most metals' empty p shells aren't projected on, so their neighbours' counts and shares take in part of that weight.", "The d shell of Eu is wide enough to take in part of the neighbours' states, so its weight in the filled states can be too high.", "These states are calculated without spin–orbit coupling, which would split Eu 4f.", "The remaining notes are on the crystal's structure and ground state.", "A real form can lie above another if it is made at high pressure or temperature. DFT can also misrank two forms, as r²SCAN puts rutile above anatase, and hcp Co above bcc.", "r²SCAN puts Eu's filled 4f levels too high, which narrows the gap of a compound of divalent Eu or closes it, and its volume can be 5% too small. It also binds trivalent Eu too weakly, by about 0.6 eV for each Eu atom beyond its usual error, in our test against measurement.", "Beside the open 4f shell of trivalent Ce, Eu or Yb, the gap in r²SCAN usually opens at the 4f levels, and was 4 to 8 times too narrow in our tests on five oxides.", "r²SCAN can choose the wrong magnetic order, or give one to a crystal that really has none."], "caution": "The crystal's structure or ground state is in some doubt; see the notes after the results.", "structure": {"cell": {"a": 13.88, "b": 3.648, "c": 8.786, "beta": 99.49}, "sites": [["Eu", "4i", 0.1371, 0, 0.4911], ["Eu", "4i", 0.186, 0, 0.1356], ["Eu", "4i", 0.4656, 0, 0.1902], ["O", "2a", 0, 0, 0], ["O", "4i", 0.0256, 0, 0.6571], ["O", "4i", 0.2983, 0, 0.3696], ["O", "4i", 0.3251, 0, 0.0252], ["O", "4i", 0.3704, 0, 0.7107]], "relaxed_in": "r²SCAN", "starting_structure": "a calculated one from the Materials Project"}, "values": {"filled_shells": {"Eu 5d": {"electrons_per_atom": 1.2, "centre_eV": -2.95, "lower_mark_eV": -3.8, "upper_mark_eV": -1.7}, "Eu 4f": {"electrons_per_atom": 6.2, "centre_eV": -1.21, "lower_mark_eV": -2.2, "upper_mark_eV": -0.6}, "O 2p": {"electrons_per_atom": 4.8, "centre_eV": -2.42, "lower_mark_eV": -3.6, "upper_mark_eV": -1.2}}, "shares_within_0.3_eV_of_the_valence_band_top_percent": {"Eu 4f": 58, "O 2p": 38, "Eu 5d": 2, "the rest": 2}, "shares_within_0.3_eV_of_the_conduction_band_bottom_percent": {"Eu 4f": 87, "O 2p": 9, "Eu 5d": 2, "the rest": 1}, "shares_of_the_highest_filled_state_percent": {"Eu 4f": 53, "O 2p": 43, "Eu 5d": 2, "the rest": 2}, "shares_of_the_lowest_empty_state_percent": {"Eu 4f": 90, "O 2p": 6, "Eu 5d": 3, "the rest": 1}, "other_spins_edge_below_the_valence_band_top_eV": 1.06, "other_spins_edge_above_the_conduction_band_bottom_eV": 3.57, "top_and_bottom_have_opposite_spins": false}, "ground_state": {"method": "r²SCAN", "program": "our DFT code", "energy_above_hull_meV_per_atom": 28, "magnetic_order": "ferromagnetic"}, "notes_on_the_results": {"notes": ["The remaining notes are on the crystal's structure and ground state.", "The crystal lies 28 meV per atom above another structure of this formula, a measured one (COD 2300536) in space group Ia-3.", "Its Eu has a moment of about 6 μB, which marks it as trivalent, or nearly so. The real trivalent ion has no moment in its ground state, since its orbital moment, which is left out here, cancels its spin. r²SCAN also puts its one empty majority-spin 4f level at or just above the Fermi level, which closes any real gap or makes it far too narrow."]}, "run_times": {"this_property": ["Our DFT code, r²SCAN single point with density of states (15 atoms, 400 k-points, 1,792-point k-mesh for the density of states, spin-polarised): 4.7 min on 16 vCPUs (AMD EPYC)."]}}